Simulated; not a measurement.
{"formula": "Ba5Zn2(BO3)4F2", "space_group": "C2/c", "property": "electronic permittivity and Born charges", "method": {"name": "HSE06 perturbation theory, with the ions held, on the structure from r²SCAN", "program": "dft", "known_error": "In our tests of HSE06 on 19 crystals without moments, the electronic permittivity was typically 2% from the measured one, and at worst 35% too low."}, "notes": ["The indices and the reflectance, at normal incidence, hold well below the gap and above the vibrations, and the polarisability is by Clausius and Mossotti's relation. A single permittivity is a mean over directions, and the single index and the reflectance follow from the mean electronic permittivity. The principal indices are listed lowest first, and the birefringence is their spread.", "Tensors have x along a and y in the plane of a and b, and a Born tensor is that of the atom at its site's listed position, with a row for each direction of the field. An element's sites are numbered in the structure's order.", "The structure's stability wasn't tested in HSE06.", "The remaining notes are on the crystal's structure and ground state.", "The gap in r²SCAN is typically 20 to 30% too narrow, by our tests."], "structure": {"cell": {"a": 25.793, "b": 7.285, "c": 8.008, "beta": 105.55}, "sites": [["Ba", "4e", 0, 0.0692, 0.25], ["Ba", "8f", 0.0747, 0.3893, 0.6651], ["Ba", "8f", 0.1675, 0.0935, 0.4035], ["Zn", "8f", 0.1911, 0.3456, 0.0167], ["B", "8f", 0.0767, 0.1929, 0.03], ["B", "8f", 0.225, 0.3477, 0.7239], ["O", "8f", 0.0244, 0.2525, 0.9605], ["O", "8f", 0.0874, 0.0168, 0.0912], ["O", "8f", 0.1171, 0.3184, 0.0282], ["O", "8f", 0.182, 0.2739, 0.7721], ["O", "8f", 0.2179, 0.4093, 0.556], ["O", "8f", 0.2242, 0.1438, 0.1644], ["F", "8f", 0.0776, 0.3123, 0.3512]], "relaxed_in": "r²SCAN", "starting_structure": "a calculated one from the Materials Project"}, "values": {"electronic_permittivity": 2.91, "refractive_index": 1.7, "principal_refractive_indices": [1.685, 1.705, 1.723], "birefringence": 0.038, "reflectance_below_the_gap": 0.068, "electronic_polarisability_Å3_per_formula_unit": 33.6, "electronic_permittivity_tensor": [[2.96, 0, 0.02], [0, 2.84, 0], [0.02, 0, 2.92]], "born_charges_e": [{"site": "Ba1", "mean": 2.63, "tensor": [[2.68, 0, -0.15], [0, 2.41, 0], [-0.14, 0, 2.8]]}, {"site": "Ba2", "mean": 2.73, "tensor": [[2.61, 0.18, 0.02], [0.19, 2.77, 0.04], [0.02, 0.04, 2.8]]}, {"site": "Ba3", "mean": 2.69, "tensor": [[2.79, -0.07, 0], [0, 2.51, -0.01], [-0.01, 0.04, 2.76]]}, {"site": "Zn", "mean": 2.03, "tensor": [[2.1, 0.04, -0.06], [0.15, 2.05, -0.01], [0.03, 0.09, 1.93]]}, {"site": "B1", "mean": 1.93, "tensor": [[2.48, 0.36, 0.51], [0.27, 2.4, -0.59], [0.55, -0.68, 0.9]]}, {"site": "B2", "mean": 1.99, "tensor": [[2.61, 0.65, 0.24], [0.54, 0.85, -0.79], [0.09, -0.6, 2.52]]}, {"site": "O1", "mean": -1.96, "tensor": [[-2.51, 0.27, -0.45], [0.18, -1.69, 0.15], [-0.46, 0.2, -1.68]]}, {"site": "O2", "mean": -1.9, "tensor": [[-1.77, 0.08, -0.09], [0.1, -2.25, 0.33], [-0.1, 0.32, -1.68]]}, {"site": "O3", "mean": -1.91, "tensor": [[-2.45, -0.59, 0.05], [-0.45, -1.89, 0.02], [0.02, 0.02, -1.37]]}, {"site": "O4", "mean": -1.84, "tensor": [[-2.32, -0.34, 0.31], [-0.36, -1.37, 0.12], [0.32, 0.1, -1.85]]}, {"site": "O5", "mean": -1.8, "tensor": [[-1.45, -0.07, -0.01], [-0.07, -1.82, 0.47], [0.02, 0.41, -2.14]]}, {"site": "O6", "mean": -1.85, "tensor": [[-2.19, -0.06, -0.52], [-0.05, -1.3, 0.24], [-0.46, 0.16, -2.07]]}, {"site": "F", "mean": -1.41, "tensor": [[-1.23, -0.05, 0.07], [-0.07, -1.47, 0.01], [0.07, -0.03, -1.52]]}]}, "ground_state": {"method": "r²SCAN", "program": "dft", "energy_above_hull_meV_per_atom": 0, "magnetic_order": "none"}, "run_times": {"this_property": ["HSE06 single point (50 atoms, 6 k-points): 35 s on 16 vCPUs (AMD EPYC).", "HSE06 DFPT permittivity and Born charges with their ground state (50 atoms, 6 k-points, further k-points of its own for the field's response): 2.3 min on 32 vCPUs (AMD EPYC).", "Together these used 82 vCPU-minutes."]}}